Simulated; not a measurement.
{"series": "Ions by the loss of acac from AlMeₙ(acac), in the gas", "what_changes": "the number of Me ligands, n", "about": "These values are gathered from the members' own records, and the series may have further members that aren't given here. A pair of members is compared in the methods that have both. The methods disagree on it if two put it in opposite orders, each by more than any stated margin, and it's otherwise too close to tell if one is within that margin. Signs are counted likewise. A percentage is null where the mean size is within the margin. Agreement between methods doesn't show that they're right.", "quantities": [{"quantity": "the threshold at 0 K of dissociative attachment, with the electron on what is lost, in eV", "methods_and_checks": ["A threshold is the least energy that an electron has to bring for the parts at rest, with no barrier or resonance calculated, and a negative one means that the step gives out energy. Single points in PySCF, in a triple-zeta basis with diffuse functions (quadruple zeta for CCSD(T)), on ωB97X-D3(BJ) structures, with a shared spin–orbit shift and, unless the value is vertical, zero-point energy. A member may never have been made. Each ion has the lowest form that any start reached. Other isomers weren't searched for, and may lie lower. Thresholds of attachment aren't checked against measurements."], "members": [{"member": "e⁻ + Al(acac) → Al + acac⁻", "ωB97M-V": 2.5, "PBE0-D3(BJ)": 2.36, "r²SCAN-D4": 2.37, "B2GP-PLYP-D3(BJ)": 2.44, "CCSD(T)": 2.41}, {"member": "e⁻ + AlMe(acac) → AlMe + acac⁻", "ωB97M-V": 1.14, "PBE0-D3(BJ)": 1.42, "r²SCAN-D4": 1.6, "B2GP-PLYP-D3(BJ)": 1.36, "CCSD(T)": 1.26}, {"member": "e⁻ + AlMe2(acac) → AlMe2 + acac⁻", "ωB97M-V": 3.27, "PBE0-D3(BJ)": 3.05, "r²SCAN-D4": 3.08, "B2GP-PLYP-D3(BJ)": 3.2, "CCSD(T)": 3.2}], "agreement": {"margin": 0.05, "all methods": {"on_each_member's_sign": {"agree": 3, "disagree": 0}, "on_each_pair's_order": {"agree": 3, "disagree": 0}}, "PBE0-D3(BJ) against ωB97M-V": {"on_each_member's_sign": {"agree": 3, "disagree": 0}, "on_each_pair's_order": {"agree": 3, "disagree": 0}, "mean_difference": -0.0267, "mean_absolute_difference_as_percent_of_the_mean_size": 9.3, "mean_absolute_difference_in_changes_between_members_as_percent_of_their_mean_size": 23.5}, "r²SCAN-D4 against ωB97M-V": {"on_each_member's_sign": {"agree": 3, "disagree": 0}, "on_each_pair's_order": {"agree": 3, "disagree": 0}, "mean_difference": 0.0467, "mean_absolute_difference_as_percent_of_the_mean_size": 11.3, "mean_absolute_difference_in_changes_between_members_as_percent_of_their_mean_size": 30.5}, "B2GP-PLYP-D3(BJ) against ωB97M-V": {"on_each_member's_sign": {"agree": 3, "disagree": 0}, "on_each_pair's_order": {"agree": 3, "disagree": 0}, "mean_difference": 0.03, "mean_absolute_difference_as_percent_of_the_mean_size": 5.1, "mean_absolute_difference_in_changes_between_members_as_percent_of_their_mean_size": 13.6}, "CCSD(T) against ωB97M-V": {"on_each_member's_sign": {"agree": 3, "disagree": 0}, "on_each_pair's_order": {"agree": 3, "disagree": 0}, "mean_difference": -0.0133, "mean_absolute_difference_as_percent_of_the_mean_size": 4.1, "mean_absolute_difference_in_changes_between_members_as_percent_of_their_mean_size": 9.9}}}, {"quantity": "the threshold at 0 K of dissociative ionisation, in eV", "methods_and_checks": ["A threshold is the least energy that an electron has to bring for the parts at rest, with no barrier or resonance calculated, and a negative one means that the step gives out energy. Single points in PySCF, in a triple-zeta basis with diffuse functions (quadruple zeta for CCSD(T)), on ωB97X-D3(BJ) structures, with a shared spin–orbit shift and, unless the value is vertical, zero-point energy. A member may never have been made. Each ion has the lowest form that any start reached. Other isomers weren't searched for, and may lie lower. The check that follows covers only the members that are marked as within it. On 16 measured thresholds of dissociative ionisation (of halomethanes, three hydrides and three carbonyls), ωB97M-V is off by a mean of 0.25 eV (2.1%), which passes the limit of 3% that was set beforehand, as do its trends."], "members": [{"member": "e⁻ + Al(acac) → Al⁺ + acac + 2 e⁻", "ωB97M-V": 10.87, "PBE0-D3(BJ)": 11.13, "r²SCAN-D4": 11.23, "B2GP-PLYP-D3(BJ)": 11.13, "CCSD(T)": 11.13}, {"member": "e⁻ + AlMe(acac) → AlMe⁺ + acac + 2 e⁻", "ωB97M-V": 11.59, "PBE0-D3(BJ)": 11.75, "r²SCAN-D4": 11.87, "B2GP-PLYP-D3(BJ)": 11.85, "CCSD(T)": 11.86}, {"member": "e⁻ + AlMe2(acac) → AlMe2⁺ + acac + 2 e⁻", "ωB97M-V": 11.98, "PBE0-D3(BJ)": 11.94, "r²SCAN-D4": 12.05, "B2GP-PLYP-D3(BJ)": 12.12, "CCSD(T)": 12.12}], "agreement": {"margin": 0.05, "all methods": {"on_each_member's_sign": {"agree": 3, "disagree": 0}, "on_each_pair's_order": {"agree": 3, "disagree": 0}}, "PBE0-D3(BJ) against ωB97M-V": {"on_each_member's_sign": {"agree": 3, "disagree": 0}, "on_each_pair's_order": {"agree": 3, "disagree": 0}, "mean_difference": 0.127, "mean_absolute_difference_as_percent_of_the_mean_size": 1.3, "mean_absolute_difference_in_changes_between_members_as_percent_of_their_mean_size": 27.0}, "r²SCAN-D4 against ωB97M-V": {"on_each_member's_sign": {"agree": 3, "disagree": 0}, "on_each_pair's_order": {"agree": 3, "disagree": 0}, "mean_difference": 0.237, "mean_absolute_difference_as_percent_of_the_mean_size": 2.1, "mean_absolute_difference_in_changes_between_members_as_percent_of_their_mean_size": 26.1}, "B2GP-PLYP-D3(BJ) against ωB97M-V": {"on_each_member's_sign": {"agree": 3, "disagree": 0}, "on_each_pair's_order": {"agree": 3, "disagree": 0}, "mean_difference": 0.22, "mean_absolute_difference_as_percent_of_the_mean_size": 1.9, "mean_absolute_difference_in_changes_between_members_as_percent_of_their_mean_size": 10.8}, "CCSD(T) against ωB97M-V": {"on_each_member's_sign": {"agree": 3, "disagree": 0}, "on_each_pair's_order": {"agree": 3, "disagree": 0}, "mean_difference": 0.223, "mean_absolute_difference_as_percent_of_the_mean_size": 1.9, "mean_absolute_difference_in_changes_between_members_as_percent_of_their_mean_size": 11.7}}}, {"quantity": "the threshold at 0 K of dissociative attachment, with the electron on what remains, in eV", "methods_and_checks": ["A threshold is the least energy that an electron has to bring for the parts at rest, with no barrier or resonance calculated, and a negative one means that the step gives out energy. Single points in PySCF, in a triple-zeta basis with diffuse functions (quadruple zeta for CCSD(T)), on ωB97X-D3(BJ) structures, with a shared spin–orbit shift and, unless the value is vertical, zero-point energy. A member may never have been made. Each ion has the lowest form that any start reached. Other isomers weren't searched for, and may lie lower. Thresholds of attachment aren't checked against measurements."], "members": [{"member": "e⁻ + Al(acac) → Al⁻ + acac", "ωB97M-V": 4.89, "PBE0-D3(BJ)": 4.54, "r²SCAN-D4": 4.49, "B2GP-PLYP-D3(BJ)": 4.94, "CCSD(T)": 4.73}, {"member": "e⁻ + AlMe2(acac) → AlMe2⁻ + acac", "ωB97M-V": 5.06, "PBE0-D3(BJ)": 4.96, "r²SCAN-D4": 5.07, "B2GP-PLYP-D3(BJ)": 5.21, "CCSD(T)": 4.96}], "agreement": {"margin": 0.05, "all methods": {"on_each_member's_sign": {"agree": 2, "disagree": 0}, "on_each_pair's_order": {"agree": 1, "disagree": 0}}, "PBE0-D3(BJ) against ωB97M-V": {"on_each_member's_sign": {"agree": 2, "disagree": 0}, "on_each_pair's_order": {"agree": 1, "disagree": 0}, "mean_difference": -0.225, "mean_absolute_difference_as_percent_of_the_mean_size": 4.5, "mean_absolute_difference_in_changes_between_members_as_percent_of_their_mean_size": 147.1}, "r²SCAN-D4 against ωB97M-V": {"on_each_member's_sign": {"agree": 2, "disagree": 0}, "on_each_pair's_order": {"agree": 1, "disagree": 0}, "mean_difference": -0.195, "mean_absolute_difference_as_percent_of_the_mean_size": 4.1, "mean_absolute_difference_in_changes_between_members_as_percent_of_their_mean_size": 241.2}, "B2GP-PLYP-D3(BJ) against ωB97M-V": {"on_each_member's_sign": {"agree": 2, "disagree": 0}, "on_each_pair's_order": {"agree": 1, "disagree": 0}, "mean_difference": 0.1, "mean_absolute_difference_as_percent_of_the_mean_size": 2.0, "mean_absolute_difference_in_changes_between_members_as_percent_of_their_mean_size": 58.8}, "CCSD(T) against ωB97M-V": {"on_each_member's_sign": {"agree": 2, "disagree": 0}, "on_each_pair's_order": {"agree": 1, "disagree": 0}, "mean_difference": -0.13, "mean_absolute_difference_as_percent_of_the_mean_size": 2.6, "mean_absolute_difference_in_changes_between_members_as_percent_of_their_mean_size": 35.3}}}]}